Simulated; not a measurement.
{"formula": "Ag0.75Cu2.25PS4", "space_group": "Pmn2_1", "property": "random alloy", "of": {"alloy": "(Ag1-xCux)3PS4", "x": 0.75}, "method": {"name": "r²SCAN on a special quasirandom cell of 128 atoms, at 0 K and without the entropy of mixing; the gap is HSE06's without spin–orbit coupling, self-consistent on one k-point, plus what a dense mesh adds in the end members, and with degenerate band edges averaged", "program": "The DFT code, and icet 4.0 for the arrangement", "known_error": "In our tests on 80 compounds of Cu or Ag, HSE06 missed the measured gap by 0.35 eV on average, and was usually too narrow; in 15 alloys, mostly of tetrahedral semiconductors, its bowing was 0.2 eV off on average."}, "notes": ["A point with no name holds a band edge of an end member, and in the alloy may lie on a valley's slope.", "The distances are means over each shared site's 4 nearest atoms.", "Ag is spread evenly over 2 kinds of site, though real atoms may prefer one.", "The formation energy is relative to fcc Ag, fcc Cu, black P (measured enthalpies usually start from red P or else from white P, which lies higher) and orthorhombic S₈.", "Coordinates of k are in the reciprocal axes of the conventional cell."], "values": {"band_gap_eV": 2.28, "band_gap_with_spin_orbit_eV": 2.28, "gap_type": "indirect", "valence_top_at": "zone-boundary point k = (0, 0.5, 0)", "conduction_bottom_at": "Γ", "least_direct_gap_eV": 2.4, "gaps_to_the_conduction_edge_at_other_points_eV": {"near k = (0, 0, 0.4)": 2.38}, "bowing_at_this_x_eV": 0.55, "end_members_gaps_in_this_structure_eV": {"Ag3PS4": 2.24, "Cu3PS4": 2.25}, "mixing_energy_meV_per_atom": 17.1, "interaction_parameter_eV_per_shared_site": 0.243, "formation_energy_eV_per_atom": -0.328, "density_g_per_cm3": 4.38, "volume_Å3_per_atom": 18.15, "volume_above_vegards_law_percent": -0.1, "mean_nearest_neighbour_distances_Å": {"Ag–S": 2.5, "Cu–S": 2.31}}, "structure": {"cell": {"a": 7.349, "b": 6.418, "c": 6.156}, "sites": [[{"Ag": 0.25, "Cu": 0.75}, "2a", 0, 0.1509, 0], [{"Ag": 0.25, "Cu": 0.75}, "4b", 0.2444, 0.3215, 0.4874], ["P", "2a", 0, 0.8226, 0.4995], ["S", "2a", 0, 0.1244, 0.6195], ["S", "2a", 0, 0.8187, 0.1626], ["S", "4b", 0.2322, 0.6681, 0.6115]], "relaxed_in": "r²SCAN", "starting_structure": "one between the relaxed Ag3PS4 and Cu3PS4, both begun in the structure of Ag3PS4, which is a measured one from the Crystallography Open Database"}, "ground_state": {"method": "r²SCAN", "program": "dft", "energy_above_hull_meV_per_atom": 17}, "notes_on_the_results": {"notes": ["The bowing is of the gap from zone-boundary point k = (0, 0.5, 0) to Γ, which is 2.44 eV in Ag3PS4 and 2.37 in Cu3PS4.", "The structure is the supercell's average, in Ag3PS4's symmetry, and the atoms lie up to 0.34 Å from its sites. A learned potential took the relaxation's first steps, and DFT finished it."]}, "run_times": {"this_property": ["r²SCAN single point, 3 runs (16 atoms): from 16 s (36 k-points, spin-polarised) to 82 s (120 k-points) on 4 vCPUs, summing to 1.9 min.", "r²SCAN relaxation, 2 runs (16 atoms): 61 s (3×3×3 k-mesh, 6 steps) and 1.9 min (36 k-points, 9 steps) on 4 vCPUs (Intel Xeon).", "r²SCAN single point with band energies (16 atoms, 36 k-points, bands at 55 k-points): 20 s on 16 vCPUs (AMD EPYC).", "r²SCAN single point with band energies (16 atoms, 36 k-points, bands at 4 k-points): 23 s on 4 vCPUs (Intel Xeon).", "The learned potential PET-MAD, first guess at the structure, which DFT may not use (16 atoms): 13 s on 4 vCPUs (Intel Xeon).", "r²SCAN single point, 5 runs (16 atoms): from 23 s (36 k-points, spin-polarised) to 33 s (64 k-points) on 4 vCPUs (AMD EPYC), summing to 2.2 min.", "r²SCAN relaxation, 2 runs (16 atoms): 20 s (36 k-points, 4 steps) and 23 s (24 k-points, 6 steps) on 4 vCPUs (AMD EPYC).", "r²SCAN relaxation (128 atoms, 2×2×2 k-mesh, 5 steps): 2.4 min on 16 vCPUs (AMD EPYC).", "r²SCAN single point with band energies, 2 runs: 14 s (16 atoms, 36 k-points, bands at 73 k-points) and 42 s (128 atoms, 1 k-point, bands at 3 k-points) on 16 vCPUs (AMD EPYC).", "r²SCAN single point with band energies, 3 runs (16 atoms): from 10 s (8 k-points, bands at 3 k-points) to 21 s (36 k-points, bands at 27 k-points) on 4 vCPUs (AMD EPYC), summing to 43 s.", "The learned potential PET-MAD, relaxations of the shaken end members, with the choice of their supercell (128 atoms): 1.9 min on 4 vCPUs (AMD EPYC).", "HSE06 single point with band energies, 4 runs (16 atoms, bands at 3 k-points): from 29 s to 36 s (both of those: 8 k-points) on 16 vCPUs (AMD EPYC), summing to 2.2 min.", "icet and the learned potential PET-MAD, search for a special quasirandom structure, and its relaxation to start DFT from (128 atoms): 3.2 min on 4 vCPUs (AMD EPYC).", "r²SCAN+SOC single point with band energies, 2 runs (16 atoms, 8 k-points, bands at 3 k-points): 34 to 36 s each on 4 vCPUs (AMD EPYC).", "HSE06 single point with unfolded bands (128 atoms, 1 k-point, bands at 3 k-points): 43 min on 32 vCPUs (AMD EPYC).", "Together these used 26 vCPU-hours.", "Its runs, timed or not, include those on its pure end members."]}}